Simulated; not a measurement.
{"formula": "AuNpCl6", "space_group": "P-1", "property": "magnetic ground state among collinear orders", "method": {"name": "r²SCAN+rVV10", "program": "dft", "known_error": "On compounds of Ce, Yb and the actinides in our tests, it told rightly whether a magnet has a net moment or is an antiferromagnet in 29 of 41, and gave moments to 30 of 43 that have no magnetic order."}, "notes": ["The moments are spins alone, and a site's is that within a sphere whose radius is about 0.4 of its atom's shortest bond.", "A label such as Cl2 counts that element's sites, in the structure's order.", "A partly filled 5f shell has several states in r²SCAN, and a calculation can end in one that is up to 0.1 eV per atom above the lowest, with another gap and another ranking of the magnetic orders.", "The moments on neptunium are the spins alone, without the orbital moment, which opposes the spin and is usually as large or larger. The real moments on neptunium, and their order, may be quite different, or they may vanish.", "The fillings of the 5f orbitals in these states weren't compared, so some of the difference between them may not be a coupling of the spins.", "r²SCAN puts the filled 5f levels of neptunium too high and the empty ones too low, so the real gap may be much wider than r²SCAN's, as it was by 1.5 to 2 eV in our tests of three dioxides.", "With spin–orbit coupling a gap in r²SCAN+rVV10 is usually too narrow, so it needn't be nearer the real one than the gap without."], "caution": "Some of these results are doubtful; see the notes after them.", "values": {"magnetic_order": "antiferromagnetic", "kind_of_order_is_decided_in_this_method": true, "net_moment_μB_per_formula_unit": 0.0, "site_moments_μB": {"Np": [2.15, -2.15], "Cl2": [0.08, -0.08], "Cl3": [0.08, -0.08]}, "with_spin_orbit": {"sizes_of_spin_moments_μB": {"Np": 2.0}}, "without_it_on_the_same_k_points": {"sizes_of_spin_moments_μB": {"Np": 2.15}}, "list_of_orders": [{"order": "the ground state's order (spins opposed in none of the Np–Np pairs at 6.19 Å, all at 6.25 Å and none at 6.58 Å)", "energy_meV_per_magnetic_atom": -18.2}, {"order": "spins opposed in none of the Np–Np pairs at 6.19 Å, half at 6.25 Å and half at 6.58 Å", "energy_meV_per_magnetic_atom": -18.1}, {"order": "spins opposed in none of the Np–Np pairs at 6.19 Å, none at 6.25 Å and all at 6.58 Å", "energy_meV_per_magnetic_atom": -18.0}, {"order": "spins opposed in none of the Np–Np pairs at 6.19 Å, half at 6.25 Å and all at 6.58 Å", "energy_meV_per_magnetic_atom": -18.0}, {"order": "spins opposed in all of the Np–Np pairs at 6.19 Å, none at 6.25 Å and all at 6.58 Å", "energy_meV_per_magnetic_atom": -15.8}, {"order": "parallel spins", "energy_meV_per_magnetic_atom": 0}]}, "structure": {"cell": {"a": 6.206, "b": 6.454, "c": 8.018, "alpha": 87.76, "beta": 129.12, "gamma": 113.1}, "sites": [["Au", "1a", 0, 0, 0], ["Np", "1e", 0.5, 0.5, 0], ["Cl", "2i", -0.0725, 0.1236, 0.7043], ["Cl", "2i", 0.24, 0.7318, 0.7722], ["Cl", "2i", 0.4286, 0.5828, 0.2562]], "relaxed_in": "r²SCAN+rVV10", "starting_structure": "a calculated one from the Alexandria database"}, "ground_state": {"method": "r²SCAN+rVV10", "program": "dft", "energy_above_hull_meV_per_atom": 77}, "notes_on_the_results": {"notes": ["The values with spin–orbit coupling rest on a further run, with no atom moved and the spins started along c. All the others leave it out. A first run with the coupling lost most or all of the spin moments, or their order, so the values with it are from a repeat, which started from larger moments and ended lower in energy. A small change in an actinide's spin doesn't show that the coupling matters little.", "By their coarse meshes of k-points, the list's energies can be several meV off.", "The crystal's relaxation moved far from the starting structure.", "Spins are parallel out to 6.21 Å, and opposed in all of the Np–Np pairs at 6.33 Å and in none at 6.45 Å. The spins form alternating (001) layers, 5.9 Å apart. With its spins parallel, the net moment is 2.00 μB per formula unit, which counts the spin outside the spheres too.", "This is the lowest state found from 16 collinear starts. The list's distances and energies, per Np, are from rougher runs with fewer k-points, on the structure relaxed from parallel spins. With the two compared states relaxed and with the full k-points, this state lies 29 meV per Np below parallel spins. The list leaves out further states, from −18.0 up."]}}